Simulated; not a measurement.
{"formula": "Ag3Sn2Ge3P6", "space_group": "I-43m", "property": "surface energy and band edges", "of": {"face": "(1 0 0)", "terminations": ["half a plane of Ag, with 2 Sn at 0.13 Å beneath it as cut", "half a plane of Ag, with 2 P at 0.63 Å beneath it as cut"]}, "method": {"name": "r²SCAN on a slab", "program": "dft"}, "notes": ["The cut leaves half of one plane on each side, and a face that ends in a whole plane can have very different values.", "The cut breaks 5.4 Sn–P (2.62 Å), 4.5 Ag–Sn (3.08 Å), 3.6 Ge–P (2.34 Å) and 2.7 Ag–P (2.60 Å) bonds per nm², besides 1.8 Ag–Ag (2.89 Å) contacts, for the two new faces together.", "The slab's two sides differ, so its energy and stress are their means, and any pair of numbers is in the order of the terminations.", "The slab is bare and stoichiometric. A learned potential (PET-OMat) chose its cut.", "The values leave out spin–orbit coupling."], "caution": "Some of these results are doubtful; see the notes after them.", "values": {"mean_surface_energy_J_per_m2": null, "ionisation_energy_eV": null, "electron_affinity_eV": null}, "structure": {"cell": {"a": 10.541}, "sites": [["Ag", "12e", 0.1941, 0, 0], ["Sn", "8c", 0.2064, 0.2064, 0.2064], ["Ge", "12d", 0.25, 0.5, 0], ["P", "24g", 0.1253, 0.1253, 0.6341]], "relaxed_in": "r²SCAN", "starting_structure": "a measured one from the Crystallography Open Database", "slab": {"atoms": 168, "thickness_A": 15.8, "surface_cell": {"a": 10.54, "b": 21.08, "gamma": 90.0}}}, "ground_state": {"method": "r²SCAN", "program": "dft", "energy_above_hull_meV_per_atom": 0, "magnetic_order": "none"}, "notes_on_the_results": {"notes": ["As cut, the slab seems to have an electric field inside, from a polar cut or from charge that passes between its sides, and it wasn't relaxed. Another termination of this face needn't have one. Such a field tilts a slab's levels, and makes its energy depend on its thickness. So its figures are unreliable, and none is given as a value.", "The remaining notes are on the crystal's structure and ground state.", "The ground state's band edges weren't searched for again with spin–orbit coupling, so its gap with that may be too wide.", "In r²SCAN, a gap as narrow as this crystal's is often half the real one, or less."], "on_the_method": {"known_error": "None applies, since it gives no value."}}, "run_times": {"this_property": ["The learned potential PET-OMat, first guess at the structure, which DFT may not use (28 atoms): 7 s on 4 vCPUs (AMD EPYC).", "The learned potential PET-OMat, screening and relaxations of candidate slabs, 4 runs: from 98 s (at most 128 atoms, 1 face) to 5.5 min (at most 128 atoms, 6 faces) on 16 vCPUs (AMD EPYC), summing to 13 min.", "r²SCAN single point, 29 runs: from 21 s (56 atoms, 4 k-points, cell with vacuum) to 13 min (168 atoms, 18 k-points, cell with vacuum) on 16 vCPUs, summing to 98 min.", "r²SCAN single point, 6 runs (28 atoms): from 48 s (64 k-points) to 9.2 min (384 k-points) on 4 vCPUs, summing to 25 min.", "r²SCAN relaxation in a fixed cell, 14 runs (cell with vacuum): from 60 s (56 atoms, 9 k-points, 7 steps) to 11 min (140 atoms, 12 k-points, 9 steps) on 16 vCPUs, summing to 48 min.", "HSE06 single point with band energies (28 atoms, 3×3×3 k-mesh, bands at 4 k-points): 56 s on 32 vCPUs (AMD EPYC).", "r²SCAN single point with band energies, 2 runs (28 atoms, bands at 1 k-point): 12 s (3×3×3 k-mesh) and 13 s (32 k-points) on 4 vCPUs (AMD EPYC).", "r²SCAN single point with band energies (84 atoms, 16 k-points, bands at 14 k-points, cell with vacuum): 3.5 min on 16 vCPUs (AMD EPYC).", "HSE06 single point, 5 runs (cell with vacuum): from 2.6 min (56 atoms, 4 k-points) to 14 min (84 atoms, 6 k-points) on 16 vCPUs (AMD EPYC), summing to 38 min.", "Together these used 56 vCPU-hours.", "These runs were for 7 cuts of its faces together."]}}